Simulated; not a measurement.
{"formula": "KSmSiSe4", "space_group": "P2_1", "property": "band gap", "method": {"name": "HSE06, without phonons or spin–orbit coupling", "program": "our DFT code", "known_error": "In our tests on six semiconductors with 4f electrons in the core, HSE06's gap was narrower than the measured one, mostly an edge of absorption, by 0.35 eV on average and by up to 0.6."}, "notes": ["HSE06's band edges were sought on its k-mesh, at points where the ground state's bands lie at or near their edges, and where its own levels pointed to a narrower gap. So a place that symmetry doesn't fix is usually taken from those bands, and is only rough.", "Real 4f levels can lie within the gap, and absorb light below it.", "Coordinates of k are in the reciprocal axes of the conventional cell.", "The remaining notes are on the crystal's structure and ground state.", "Sm is calculated as trivalent, with its 4f electrons held in the core, so their moment and levels are left out. Its PAW file is pslibrary's, regenerated with an added f projector that was set by agreement with VASP.", "Sm's empty 4f level may really lie below the conduction band, and narrow the gap."], "structure": {"cell": {"a": 6.698, "b": 6.936, "c": 8.829, "beta": 107.97}, "sites": [["K", "2a", 0.2399, 0, 0.4367], ["Sm", "2a", 0.2699, 0.01, 0.948], ["Si", "2a", 0.283, 0.4764, 0.1815], ["Se", "2a", 0.0824, 0.4261, 0.9258], ["Se", "2a", 0.0869, 0.4753, 0.3462], ["Se", "2a", 0.4712, 0.7386, 0.7686], ["Se", "2a", 0.4853, 0.7462, 0.2155]], "relaxed_in": "r²SCAN+rVV10", "starting_structure": "a guess, made by putting other elements into another crystal's structure, and relaxing or resizing it with learned potentials"}, "values": {"band_gap_eV": 3.0, "gap_type": "indirect", "valence_top_at": "Γ", "conduction_bottom_at": "near k = (0.46, 0, −0.23)", "least_direct_gap_eV": 3.09, "least_direct_gap_at": "zone-boundary point k = (0.5, 0, −0.5)"}, "ground_state": {"method": "r²SCAN+rVV10", "program": "our DFT code", "energy_above_hull_meV_per_atom": 0, "band_gap_eV": 2.5, "magnetic_order_without_4f_moments": "none"}, "run_times": {"this_property": ["Our DFT code, HSE06 single point with band energies (14 atoms, 24 k-points, bands at 8 k-points): 5.5 min on 16 vCPUs (Intel Xeon)."]}}